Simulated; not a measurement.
{"formula": "Mg2Sn", "space_group": "Pnma", "property": "electric field gradients and quadrupole couplings", "method": {"name": "r²SCAN", "program": "dft", "known_error": "In our tests on 74 crystals, 83 quadrupole couplings of various elements lay typically 10% from the measured ones, and within 25% four times in five, though small ones can be far off."}, "notes": ["The gradients are for atoms at rest. Vzz is the tensor's principal value of largest size. A coupling is the size of eQVzz/h, for the isotope's tabulated quadrupole moment Q (Stone, IAEA, INDC(NDS)-0833, 2021). A site's number counts its element's sites in the structure's order.", "Spin–orbit coupling is left out, which can move the gradients at and beside Sn. In our tests it moved some heavy elements' by next to nothing, and Bi's in Bi₂Se₃ by over half."], "caution": "Some of these results are doubtful; see the notes after them.", "values": {"sites": {"Mg1": {"Vzz_1e21_V_per_m2": -0.21, "asymmetry": 0.66, "Vzz_axis": "towards a neighbouring Sn", "isotope": "25Mg", "quadrupole_coupling_size_MHz": 1.03, "highest_NQR_line_MHz": 0.289}, "Mg2": {"Vzz_1e21_V_per_m2": -0.45, "asymmetry": 0.71, "Vzz_axis": "towards a neighbouring Sn", "isotope": "25Mg", "quadrupole_coupling_size_MHz": 2.16, "highest_NQR_line_MHz": 0.599}, "Sn": {"Vzz_1e21_V_per_m2": 4.05, "asymmetry": 0.91}}}, "structure": {"cell": {"a": 7.506, "b": 4.467, "c": 8.504}, "sites": [["Mg", "4c", 0.0396, 0.25, 0.1675], ["Mg", "4c", 0.1345, 0.25, 0.5554], ["Sn", "4c", 0.249, 0.25, 0.8697]], "relaxed_in": "r²SCAN", "starting_structure": "a calculated one from the Alexandria database"}, "ground_state": {"method": "r²SCAN", "program": "dft", "energy_above_hull_meV_per_atom": 76, "magnetic_order": "none"}, "notes_on_the_results": {"notes": ["At Mg1, a coarser mesh of k-points changes the gradient by 6%.", "At Sn, a coarser mesh of k-points may change the gradient by up to a quarter, or by 0.04 × 10²¹ V/m² where it is small.", "Where the asymmetry is near 1, Vzz's sign and axis say little.", "The remaining notes are on the crystal's structure and ground state.", "The crystal lies 76 meV per atom above another structure of this formula, a measured one (COD 1537878) in space group Fm-3m."]}, "run_times": {"this_property": ["r²SCAN single point with electric field gradients, 2 runs (12 atoms): 4 s (320 k-points) and 17 s (672 k-points) on 16 vCPUs."]}}